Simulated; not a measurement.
{"material": "V₂H on AlGaAs₂(110)", "family": "metallic compounds on III–V and II–VI semiconductors", "design": {"semiconductor": "AlGaAs2", "face": "(110)", "contact": "V2H"}, "name": "V₂H on AlGaAs₂(110)", "semiconductor": "AlGaAs2", "semiconductor_face": "(110)", "contact": "V2H", "contact_structure": "relaxed from COD 2300580", "contact_space_group": "C2/m", "spin": "none, so any magnetic order is left out", "terminating_element": null, "segregated_element": null, "method": "Periodic cells of alternating semiconductor and contact, each with two interfaces and its own orientation of the contact, which takes the strain. The learned potential PET-MAD chose each cell's endings and arrangement. Our DFT code then relaxed all but the semiconductor's middle in r²SCAN (PAW, 480 eV). A barrier joins r²SCAN's Fermi level to the bulk's HSE06 band edges through the electrostatic potential in that middle, with spin–orbit coupling in the valence edge. It and the interface energy are means of the cell's two interfaces. The interface energy is against the bulk semiconductor and the strained contact, whose strain energy is the learned potential's, at the chemical potentials given, which are in the middle of any range that is left free, and against the pure element for any added atoms. That with no reservoir has each cell at the potentials that favour it least, of those that the two crystals allow with the difference between the two mixed elements held as given. A relaxation has settled once its forces are under 0.12 eV/Å and the next step promises under 0.03 eV, or once they are under 0.35 eV/Å and two steps have gained under 0.03 eV.", "check_against_measurements": {"summary": "This method failed its comparison with measurements on such contacts. Against 47 published barriers of cleanly laid contacts on III–V crystals, nearly all pure metals and two on an antimony-covered face, it was 0.30 eV off (root mean square), and 0.19 eV too low on average. The difference between two contacts on one crystal was 0.22 eV off, which is worse than the 0.17 eV of predicting none, though the difference between two semiconductors under one metal did beat that. These compounds, the ordered alloys and interface energies are unchecked. So these values are this method's, and aren't known to be a real contact's.", "properties": {}}, "notes": ["arsenic's chemical potential is against its layers as r²SCAN relaxed them, which lie much further apart than in grey arsenic", "every interface is clean and at 0 K; the search lets the outer 3 to 4 Å of each crystal mix, which for a reactive metal can take up most or all of the contact, as that may be only 11 Å thick", "the search is short and can miss the lowest arrangement, and the barriers have no image lowering or band bending", "the k-mesh is shifted to leave out the zone's centre, so states at a band's very edge aren't sampled; a negative barrier means that the Fermi level lies in the band, and its size is rough", "VASP supplied the band edges' small steps from the k-mesh to the true extrema, and the spin–orbit shift", "the two mixed elements' chemical potentials differ as the energies of formation of AlAs and GaAs do, or as nearly as the contact allows", "AlGaAs₂ is an ordered crystal, which stands for the alloy with equal parts", "a parent compound's calculated gap is 0.2 to 0.4 eV too narrow, so this crystal's is probably narrower than the real alloy's"], "electron_barrier_eV": 0.67, "hole_barrier_eV": 1.07, "hse06_band_gap_eV": 1.74, "interface_energy_J_per_m2": 1.02, "interface_energy_with_no_reservoir_J_per_m2": 1.15, "values_are": "means over the cells", "cells_without_a_result": 0, "barrier_standard_error_eV": 0.08, "barrier_standard_error_is": "from these cells' scatter", "chemical_potentials_against_the_elements_eV": {"Al": -0.79, "Ga": -0.45, "As": -0.45, "V": -0.13, "H": -0.27}, "cells": [{"contact_face": "(11-1)", "contact_strains_percent": [1.5, -1.2], "area_angstrom2": 91.0, "formula": "H48Al28As60Ga32V84", "electron_barrier_eV": 0.58, "hole_barrier_eV": 1.16, "interface_energy_J_per_m2": 0.89, "k_mesh": [4, 4, 1], "largest_force_eV_per_angstrom": 0.078, "relaxation_settled": true, "thickest_mixed_layer_angstrom": 0.0, "contact_atoms": 132, "contact_atoms_over_3.6_angstrom_from_the_semiconductors": 86, "structure_from_the_learned_potential": {"lattice_angstrom": [[8.029, 5.667, 0.0], [-8.029, 5.667, 0.0], [-3.743, 2.839, 43.546]], "species": ["H", "V", "V", "V", "V", "V", "V", "V", "H", "H", "H", "H", "H", "H", "H", "H", "H", "H", "V", "V", "V", "V", "V", "V", "V", "V", "V", "V", "V", "V", "V", "V", "H", "H", "H", "H", "As", "As", "Ga", "As", "As", "Ga", "Ga", "Ga", "Al", "As", "As", "Al", "Al", "Al", "As", "As", "As", "As", "As", "As", "Ga", "Ga", "Ga", "Ga", "Al", "Al", "Al", "Al", "As", "As", "As", "As", "Ga", "As", "Ga", "As", "Ga", "As", "Ga", "As", "Al", "Al", "Al", "Al", "As", "As", "As", "As", "Ga", "As", "Ga", "As", "Ga", "As", "Ga", "As", "Al", "Al", "Al", "Al", "As", "As", "As", "As", "Ga", "As", "Ga", "As", "Ga", "As", "Ga", "As", "Al", "Al", "Al", "Al", "As", "As", "As", "As", "Ga", "As", "Ga", "As", "Ga", "As", "Ga", "As", "As", "As", "As", "As", "Al", "Al", "Al", "Al", "Ga", "Ga", "Ga", "Ga", "As", "As", "As", "As", "As", "As", "Al", "Al", "As", "Al", "Al", "As", "Ga", "Ga", "Ga", "As", "As", "As", "Ga", "As", "H", "H", "H", "H", "H", "V", "V", "V", "V", "V", "V", "V", "V", "V", "V", "V", "V", "V", "V", "H", "H", "H", "H", "H", "H", "H", "V", "V", "V", "V", "V", "V", "V", "V", "V", "V", "V", "V", "V", "V", "H", "H", "H", "H", "H", "H", "H", "V", "V", "V", "V", "V", "V", "V", "V", "V", "V", "V", "V", "V", "V", "H", "H", "H", "H", "H", "H", "H", "V", "V", "V", "V", "V", "V", "V", "V", "V", "V", "V", "V", "V", "V", "H", "H", "H", "H", "H", "H", "H", "V", "V", "V", "V", "V", "V", "V"], "cartesian_positions_angstrom": [[2.177, 5.683, -21.322], [0.47, 8.32, -18.599], [-0.695, 5.766, -18.426], [-6.428, 5.034, -18.44], [-5.27, 7.559, -18.425], [-1.854, 3.38, -18.418], [4.99, 6.662, -18.363], [3.859, 4.2, -18.329], [-6.731, 6.755, -17.989], [-3.402, 3.932, -17.776], [-5.061, 5.953, -17.704], [3.439, 7.222, -17.626], [2.217, 4.771, -17.606], [0.437, 6.87, -17.617], [-1.967, 6.653, -17.465], [-1.416, 9.45, -17.027], [-0.275, 0.6, -17.04], [1.107, 3.104, -16.876], [-0.877, 7.893, -16.444], [0.013, 10.346, -16.404], [0.843, 5.929, -16.235], [-0.517, 3.654, -16.301], [1.087, 1.462, -16.283], [6.361, 6.878, -16.238], [5.178, 4.355, -16.19], [1.876, 8.585, -16.184], [-3.922, 7.635, -16.18], [-3.32, 3.32, -16.156], [2.513, 3.881, -16.114], [-5.126, 5.274, -16.108], [-2.153, 5.608, -16.08], [3.604, 6.575, -16.014], [6.626, 5.229, -15.401], [0.22, 8.887, -15.418], [0.913, 4.388, -15.287], [-0.316, 2.071, -15.352], [-2.22, 7.79, -14.441], [-5.562, 7.487, -14.323], [-6.83, 5.125, -14.256], [5.246, 7.57, -14.196], [1.811, 7.004, -14.117], [-0.505, 5.514, -14.129], [-3.717, 4.807, -14.103], [3.78, 5.269, -13.973], [-1.952, 8.622, -12.147], [0.126, 9.989, -12.128], [-0.078, 4.152, -12.096], [2.03, 2.833, -12.082], [1.981, 8.396, -12.028], [-2.104, 2.751, -11.963], [4.015, 4.251, -11.856], [-4.05, 4.178, -11.827], [-1.96, 7.123, -10.156], [-6.032, 7.123, -10.06], [1.969, 7.029, -10.019], [6.05, 7.012, -10.007], [-0.029, 5.594, -10.069], [0.058, 11.31, -10.036], [-4.008, 5.756, -9.982], [4.003, 5.695, -9.901], [-1.986, 8.473, -8.058], [2.008, 8.494, -8.028], [-2.007, 2.823, -8.025], [1.989, 2.841, -8.016], [-4.008, 4.253, -8.039], [-0.017, 4.238, -8.033], [0.01, 9.896, -8.039], [4.021, 4.201, -7.992], [-4.015, 5.667, -6.022], [2.007, 7.089, -6.022], [8.029, 5.667, -6.022], [-2.007, 7.089, -6.022], [0.0, 5.667, -6.022], [-2.007, 1.422, -6.022], [4.015, 5.667, -6.022], [2.007, 1.422, -6.022], [2.007, 8.5, -4.015], [-2.007, 8.5, -4.015], [-2.007, 2.833, -4.015], [2.007, 2.833, -4.015], [-4.015, 4.245, -4.015], [0.0, 9.911, -4.015], [0.0, 4.245, -4.015], [4.015, 4.245, -4.015], [-4.015, 5.667, -2.007], [2.007, 7.089, -2.007], [8.029, 5.667, -2.007], [-2.007, 7.089, -2.007], [0.0, 5.667, -2.007], [-2.007, 1.422, -2.007], [4.015, 5.667, -2.007], [2.007, 1.422, -2.007], [2.007, 8.5, 0.0], [-2.007, 8.5, 0.0], [-2.007, 2.833, 0.0], [2.007, 2.833, 0.0], [-4.015, 4.245, 0.0], [0.0, 9.911, 0.0], [0.0, 4.245, 0.0], [4.015, 4.245, 0.0], [-4.015, 5.667, 2.007], [2.007, 7.089, 2.007], [8.029, 5.667, 2.007], [-2.007, 7.089, 2.007], [0.0, 5.667, 2.007], [-2.007, 1.422, 2.007], [4.015, 5.667, 2.007], [2.007, 1.422, 2.007], [2.007, 8.5, 4.015], [-2.007, 8.5, 4.015], [-2.007, 2.833, 4.015], [2.007, 2.833, 4.015], [-4.015, 4.245, 4.015], [0.0, 9.911, 4.015], [0.0, 4.245, 4.015], [4.015, 4.245, 4.015], [-4.015, 5.667, 6.022], [2.007, 7.089, 6.022], [8.029, 5.667, 6.022], [-2.007, 7.089, 6.022], [0.0, 5.667, 6.022], [-2.007, 1.422, 6.022], [4.015, 5.667, 6.022], [2.007, 1.422, 6.022], [0.028, 4.22, 8.0], [-4.014, 4.22, 8.033], [-0.025, 9.898, 8.034], [4.003, 4.258, 8.048], [-2.036, 8.496, 8.021], [2.003, 8.509, 8.025], [-1.998, 2.835, 8.031], [2.023, 2.798, 8.044], [0.034, 5.74, 9.898], [4.043, 5.754, 9.998], [-0.05, 11.313, 10.033], [-4.034, 5.558, 10.078], [-2.04, 6.992, 9.973], [-6.032, 6.992, 10.044], [2.024, 7.155, 10.09], [6.029, 7.146, 10.103], [0.028, 4.301, 11.828], [4.094, 4.134, 11.839], [2.013, 2.883, 11.897], [-1.958, 8.341, 11.964], [-0.071, 9.873, 12.028], [-1.949, 2.907, 12.112], [1.967, 8.494, 12.17], [-4.039, 4.276, 12.226], [-1.14, 10.74, 14.061], [0.147, 5.116, 14.073], [-4.174, 5.824, 14.207], [-1.096, 1.906, 14.207], [-1.878, 7.104, 14.197], [1.725, 7.106, 14.212], [4.135, 4.307, 14.245], [2.313, 2.291, 14.26], [-0.19, 8.861, 15.274], [-7.124, 5.586, 15.345], [-2.689, 4.004, 15.397], [2.688, 9.293, 15.399], [4.38, 7.253, 15.436], [0.455, 2.988, 15.913], [-1.804, 9.243, 15.996], [1.682, 5.363, 16.099], [-0.044, 7.244, 16.097], [-1.261, 4.905, 16.193], [7.482, 6.168, 16.306], [-5.817, 6.46, 16.289], [-2.322, 2.451, 16.308], [1.112, 9.663, 16.261], [2.849, 7.742, 16.293], [4.736, 5.664, 16.326], [-3.06, 6.976, 16.374], [-4.156, 4.535, 16.366], [3.41, 3.236, 16.38], [3.092, 6.085, 16.802], [1.738, 3.766, 16.841], [-0.514, 10.157, 16.848], [-3.857, 2.964, 17.018], [-2.758, 5.386, 16.993], [0.67, 1.733, 17.175], [-1.687, 8.544, 17.603], [0.248, 5.066, 18.246], [-0.865, 2.658, 18.305], [1.394, 7.456, 18.32], [6.0, 5.924, 18.411], [-3.213, 9.134, 18.378], [-5.515, 4.236, 18.427], [-4.378, 6.754, 18.483], [-7.165, 6.185, 18.535], [1.982, 2.988, 18.458], [-2.552, 4.624, 18.557], [3.16, 5.439, 18.483], [-1.418, 6.99, 18.444], [4.333, 7.843, 18.57], [-0.263, 9.426, 18.445], [-4.166, 5.149, 19.171], [-3.048, 8.296, 19.9], [0.418, 4.237, 19.809], [6.203, 4.329, 19.095], [1.605, 6.668, 19.863], [-0.737, 1.8, 19.837], [2.729, 9.165, 19.996], [1.127, 9.68, 20.61], [-5.739, 6.436, 20.588], [-2.283, 2.423, 20.601], [3.406, 3.201, 20.576], [-1.132, 4.857, 20.568], [4.57, 5.665, 20.592], [0.011, 7.223, 20.555], [7.516, 5.934, 20.688], [0.633, 2.7, 20.664], [-3.944, 4.373, 20.731], [1.775, 5.107, 20.634], [-2.813, 6.741, 20.693], [2.937, 7.559, 20.666], [-1.669, 9.23, 20.646], [-5.573, 5.616, 22.135], [-4.392, 8.016, 22.104], [-0.93, 3.311, 21.403], [4.761, 4.106, 21.393], [0.163, 6.458, 22.15], [5.922, 6.52, 21.356], [1.368, 8.119, 21.377], [-0.231, 9.453, 22.85], [-7.13, 6.2, 22.846], [4.343, 7.769, 22.751], [2.051, 2.932, 22.789], [-2.555, 4.552, 22.806], [3.205, 5.402, 22.772], [-1.39, 6.938, 22.889], [6.138, 5.721, 22.917], [-0.702, 2.458, 22.934], [2.666, 9.708, 22.887], [0.432, 4.876, 22.889], [-4.198, 6.458, 22.902], [1.54, 7.31, 22.936], [-3.091, 8.952, 22.954], [1.134, 10.292, 23.61], [-5.811, 7.778, 24.346], [-2.316, 2.937, 23.496], [3.372, 3.87, 23.652], [-1.156, 5.331, 23.502], [4.51, 7.094, 24.356], [-0.102, 8.58, 24.378], [-1.634, 9.18, 25.097], [-0.519, 11.631, 25.099], [2.904, 7.509, 24.975], [0.711, 2.72, 25.092], [-4.035, 4.292, 24.936], [1.804, 5.137, 25.003], [-2.8, 6.688, 25.03]]}, "structure_relaxed_in_r2scan": {"lattice_angstrom": [[8.029, 5.667, 0.0], [-8.029, 5.667, 0.0], [-3.565, 2.259, 43.431]], "species": ["H", "V", "V", "V", "V", "V", "V", "V", "H", "H", "H", "H", "H", "H", "H", "H", "H", "H", "V", "V", "V", "V", "V", "V", "V", "V", "V", "V", "V", "V", "V", "V", "H", "H", "H", "H", "As", "As", "Ga", "As", "As", "Ga", "Ga", "Ga", "Al", "As", "As", "Al", "Al", "Al", "As", "As", "As", "As", "As", "As", "Ga", "Ga", "Ga", "Ga", "Al", "Al", "Al", "Al", "As", "As", "As", "As", "Ga", "As", "Ga", "As", "Ga", "As", "Ga", "As", "Al", "Al", "Al", "Al", "As", "As", "As", "As", "Ga", "As", "Ga", "As", "Ga", "As", "Ga", "As", "Al", "Al", "Al", "Al", "As", "As", "As", "As", "Ga", "As", "Ga", "As", "Ga", "As", "Ga", "As", "Al", "Al", "Al", "Al", "As", "As", "As", "As", "Ga", "As", "Ga", "As", "Ga", "As", "Ga", "As", "As", "As", "As", "As", "Al", "Al", "Al", "Al", "Ga", "Ga", "Ga", "Ga", "As", "As", "As", "As", "As", "As", "Al", "Al", "As", "Al", "Al", "As", "Ga", "Ga", "Ga", "As", "As", "As", "Ga", "As", "H", "H", "H", "H", "H", "V", "V", "V", "V", "V", "V", "V", "V", "V", "V", "V", "V", "V", "V", "H", "H", "H", "H", "H", "H", "H", "V", "V", "V", "V", "V", "V", "V", "V", "V", "V", "V", "V", "V", "V", "H", "H", "H", "H", "H", "H", "H", "V", "V", "V", "V", "V", "V", "V", "V", "V", "V", "V", "V", "V", "V", "H", "H", "H", "H", "H", "H", "H", "V", "V", "V", "V", "V", "V", "V", "V", "V", "V", "V", "V", "V", "V", "H", "H", "H", "H", "H", "H", "H", "V", "V", "V", "V", "V", "V", "V"], "cartesian_positions_angstrom": [[2.086, 5.988, -21.337], [0.373, 8.486, -18.527], [-0.789, 5.931, -18.388], [-6.539, 5.176, -18.421], [-5.332, 7.724, -18.37], [-1.95, 3.562, -18.329], [4.872, 6.825, -18.271], [3.777, 4.402, -18.211], [-6.797, 6.908, -17.995], [-3.503, 4.209, -17.656], [-5.143, 6.083, -17.721], [3.262, 7.529, -17.469], [2.103, 5.085, -17.385], [0.398, 7.038, -17.544], [-2.23, 6.743, -17.484], [-1.492, 9.497, -17.098], [-0.301, 0.632, -17.114], [1.152, 3.172, -16.883], [-0.936, 7.993, -16.385], [-0.043, 10.411, -16.376], [0.757, 6.001, -16.213], [-0.492, 3.755, -16.311], [1.06, 1.537, -16.26], [6.399, 6.994, -16.229], [5.177, 4.493, -16.128], [1.836, 8.654, -16.193], [-3.946, 7.764, -16.191], [-3.337, 3.376, -16.116], [2.5, 3.966, -16.036], [-5.116, 5.36, -16.126], [-2.161, 5.701, -16.045], [3.586, 6.621, -16.015], [6.62, 5.381, -15.329], [0.205, 8.97, -15.363], [0.892, 4.487, -15.231], [-0.315, 2.199, -15.299], [-2.292, 7.804, -14.405], [-5.57, 7.524, -14.316], [-6.758, 5.137, -14.25], [5.202, 7.6, -14.184], [1.768, 7.055, -14.152], [-0.616, 5.511, -14.086], [-3.665, 4.884, -14.068], [3.763, 5.369, -13.923], [-1.952, 8.647, -12.137], [0.115, 10.021, -12.148], [-0.08, 4.164, -12.077], [2.031, 2.855, -12.085], [1.974, 8.424, -12.06], [-2.103, 2.759, -11.961], [4.016, 4.261, -11.841], [-4.048, 4.188, -11.802], [-1.962, 7.134, -10.136], [-6.038, 7.139, -10.051], [1.966, 7.063, -10.021], [6.051, 7.018, -9.991], [-0.022, 5.613, -10.065], [0.058, 11.312, -10.051], [-4.014, 5.768, -9.979], [3.993, 5.712, -9.91], [-1.987, 8.489, -8.058], [2.01, 8.508, -8.033], [-2.006, 2.832, -8.029], [1.985, 2.851, -8.023], [-4.003, 4.27, -8.026], [-0.022, 4.256, -8.025], [0.01, 9.912, -8.035], [4.016, 4.221, -7.987], [-4.015, 5.667, -6.022], [2.007, 7.089, -6.022], [8.029, 5.667, -6.022], [-2.007, 7.089, -6.022], [0.0, 5.667, -6.022], [-2.007, 1.422, -6.022], [4.015, 5.667, -6.022], [2.007, 1.422, -6.022], [2.007, 8.5, -4.015], [-2.007, 8.5, -4.015], [-2.007, 2.833, -4.015], [2.007, 2.833, -4.015], [-4.015, 4.245, -4.015], [0.0, 9.911, -4.015], [0.0, 4.245, -4.015], [4.015, 4.245, -4.015], [-4.015, 5.667, -2.007], [2.007, 7.089, -2.007], [8.029, 5.667, -2.007], [-2.007, 7.089, -2.007], [0.0, 5.667, -2.007], [-2.007, 1.422, -2.007], [4.015, 5.667, -2.007], [2.007, 1.422, -2.007], [2.007, 8.5, 0.0], [-2.007, 8.5, 0.0], [-2.007, 2.833, 0.0], [2.007, 2.833, 0.0], [-4.015, 4.245, 0.0], [0.0, 9.911, 0.0], [0.0, 4.245, 0.0], [4.015, 4.245, 0.0], [-4.015, 5.667, 2.007], [2.007, 7.089, 2.007], [8.029, 5.667, 2.007], [-2.007, 7.089, 2.007], [0.0, 5.667, 2.007], [-2.007, 1.422, 2.007], [4.015, 5.667, 2.007], [2.007, 1.422, 2.007], [2.007, 8.5, 4.015], [-2.007, 8.5, 4.015], [-2.007, 2.833, 4.015], [2.007, 2.833, 4.015], [-4.015, 4.245, 4.015], [0.0, 9.911, 4.015], [0.0, 4.245, 4.015], [4.015, 4.245, 4.015], [-4.015, 5.667, 6.022], [2.007, 7.089, 6.022], [8.029, 5.667, 6.022], [-2.007, 7.089, 6.022], [0.0, 5.667, 6.022], [-2.007, 1.422, 6.022], [4.015, 5.667, 6.022], [2.007, 1.422, 6.022], [0.03, 4.238, 7.993], [-4.025, 4.237, 8.026], [-0.031, 9.918, 8.027], [4.007, 4.272, 8.031], [-2.037, 8.503, 8.028], [1.996, 8.518, 8.032], [-2.002, 2.854, 8.033], [2.025, 2.813, 8.046], [0.031, 5.763, 9.9], [4.041, 5.754, 9.996], [-0.058, 11.341, 10.028], [-4.038, 5.579, 10.081], [-2.043, 7.015, 9.979], [-6.038, 7.013, 10.038], [2.032, 7.166, 10.082], [6.016, 7.166, 10.087], [-0.01, 4.287, 11.789], [4.081, 4.178, 11.854], [2.009, 2.92, 11.897], [-1.966, 8.381, 11.978], [-0.051, 9.891, 12.0], [-1.985, 2.918, 12.13], [1.964, 8.51, 12.18], [-4.054, 4.314, 12.23], [-1.083, 10.743, 14.039], [0.196, 5.062, 14.04], [-4.242, 5.949, 14.152], [-1.126, 1.969, 14.242], [-1.888, 7.16, 14.184], [1.668, 7.107, 14.198], [4.139, 4.358, 14.27], [2.262, 2.394, 14.281], [-0.237, 8.897, 15.274], [-7.144, 5.658, 15.291], [-2.74, 4.027, 15.332], [2.632, 9.364, 15.34], [4.326, 7.262, 15.41], [0.418, 3.041, 15.961], [-1.88, 9.336, 15.984], [1.625, 5.424, 16.094], [-0.09, 7.301, 16.102], [-1.295, 4.941, 16.148], [7.417, 6.218, 16.248], [-5.834, 6.514, 16.269], [-2.422, 2.503, 16.296], [1.05, 9.767, 16.248], [2.789, 7.831, 16.261], [4.59, 5.728, 16.41], [-3.09, 7.064, 16.317], [-4.186, 4.601, 16.332], [3.364, 3.317, 16.391], [2.956, 6.216, 16.89], [1.688, 3.863, 16.911], [-0.598, 10.251, 16.881], [-3.934, 3.059, 17.052], [-2.782, 5.486, 16.986], [0.626, 1.676, 17.094], [-1.688, 8.544, 17.555], [0.195, 5.103, 18.235], [-0.904, 2.703, 18.249], [1.342, 7.522, 18.284], [5.959, 5.936, 18.341], [-3.233, 9.158, 18.356], [-5.545, 4.301, 18.37], [-4.382, 6.769, 18.435], [-7.205, 6.215, 18.491], [1.953, 3.009, 18.473], [-2.607, 4.616, 18.505], [3.126, 5.442, 18.481], [-1.474, 6.985, 18.408], [4.277, 7.852, 18.552], [-0.288, 9.44, 18.414], [-4.201, 5.226, 19.278], [-3.054, 8.084, 19.733], [0.491, 4.085, 19.664], [6.184, 4.418, 19.184], [1.621, 6.514, 19.708], [-0.663, 1.598, 19.624], [2.756, 8.992, 19.81], [1.154, 9.636, 20.553], [-5.728, 6.414, 20.547], [-2.248, 2.337, 20.493], [3.444, 3.168, 20.55], [-1.119, 4.775, 20.495], [4.615, 5.592, 20.516], [0.016, 7.18, 20.499], [7.505, 5.813, 20.65], [0.621, 2.603, 20.636], [-3.956, 4.235, 20.706], [1.763, 5.028, 20.652], [-2.82, 6.61, 20.679], [2.909, 7.457, 20.657], [-1.687, 9.094, 20.6], [-5.5, 5.026, 21.639], [-4.364, 7.53, 21.74], [-0.966, 3.376, 21.588], [4.823, 4.259, 21.684], [0.267, 6.066, 21.877], [5.976, 6.719, 21.692], [1.306, 8.173, 21.552], [-0.164, 9.236, 22.774], [-7.053, 5.994, 22.738], [4.394, 7.558, 22.686], [2.139, 2.748, 22.726], [-2.484, 4.298, 22.736], [3.275, 5.178, 22.703], [-1.308, 6.696, 22.835], [6.185, 5.388, 22.844], [-0.667, 2.155, 22.85], [2.679, 9.455, 22.904], [0.475, 4.613, 22.881], [-4.183, 6.186, 22.896], [1.568, 7.052, 22.917], [-3.055, 8.621, 22.899], [1.115, 10.243, 23.815], [-5.656, 7.225, 24.032], [-2.26, 2.699, 23.507], [3.544, 3.852, 23.865], [-1.126, 5.118, 23.541], [4.574, 6.623, 24.151], [0.008, 7.932, 23.981], [-1.512, 8.789, 24.985], [-0.394, 11.251, 24.98], [3.018, 7.175, 24.919], [0.85, 2.358, 24.972], [-3.927, 3.93, 24.876], [1.945, 4.787, 24.937], [-2.695, 6.311, 24.976]]}}, {"contact_face": "(11-1)", "contact_strains_percent": [6.7, -1.3], "area_angstrom2": 68.3, "formula": "H29Al21As46Ga24V60", "electron_barrier_eV": 0.63, "hole_barrier_eV": 1.11, "interface_energy_J_per_m2": 1.07, "k_mesh": [6, 2, 1], "largest_force_eV_per_angstrom": 0.112, "relaxation_settled": true, "thickest_mixed_layer_angstrom": 0.0, "contact_atoms": 89, "contact_atoms_over_3.6_angstrom_from_the_semiconductors": 58, "structure_from_the_learned_potential": {"lattice_angstrom": [[0.0, 5.667, 0.0], [-12.044, 0.0, 0.0], [-0.39, -2.125, 43.116]], "species": ["V", "V", "V", "V", "V", "V", "V", "V", "V", "V", "H", "H", "H", "H", "H", "H", "H", "V", "V", "V", "V", "V", "V", "V", "V", "V", "V", "H", "H", "As", "As", "Ga", "As", "As", "Ga", "Ga", "Al", "Al", "As", "Al", "As", "As", "As", "As", "As", "Ga", "Ga", "Ga", "Al", "Al", "Al", "As", "As", "As", "Ga", "As", "Ga", "As", "Ga", "As", "Al", "Al", "Al", "As", "As", "As", "Ga", "As", "Ga", "As", "Ga", "As", "Al", "Al", "Al", "As", "As", "As", "Ga", "As", "Ga", "As", "Ga", "As", "Al", "Al", "Al", "As", "As", "As", "Ga", "As", "Ga", "As", "Ga", "As", "As", "As", "As", "Al", "Al", "Al", "Ga", "Ga", "Ga", "As", "As", "As", "As", "As", "Al", "Al", "As", "Al", "Ga", "As", "As", "Ga", "Ga", "As", "H", "H", "H", "V", "V", "V", "V", "V", "V", "V", "V", "V", "V", "H", "H", "V", "V", "V", "V", "V", "V", "V", "V", "V", "V", "H", "H", "V", "V", "V", "V", "V", "V", "V", "V", "V", "V", "H", "H", "H", "H", "H", "H", "H", "H", "V", "V", "V", "V", "V", "V", "V", "V", "V", "V", "H", "H", "H", "H", "H"], "cartesian_positions_angstrom": [[-11.132, 3.525, -18.607], [-8.762, 4.71, -18.543], [-6.311, 5.851, -18.406], [-1.458, 2.421, -18.457], [-3.835, 1.263, -18.402], [-6.264, 3.159, -18.345], [-1.396, 5.377, -18.344], [-3.81, 4.265, -18.307], [-11.073, 0.846, -18.357], [-8.674, 1.97, -18.319], [-3.108, 2.742, -17.635], [-5.47, 1.688, -17.814], [-8.235, 0.406, -17.342], [-10.379, 4.409, -17.214], [-0.932, 2.954, -16.828], [-6.589, 5.555, -16.625], [-4.018, 0.835, -16.616], [-0.081, 4.497, -16.539], [-7.591, 4.049, -16.434], [-9.87, 2.845, -16.371], [-4.944, 2.33, -16.245], [-4.983, 5.03, -16.198], [-2.395, 0.344, -16.157], [-2.471, 3.423, -16.142], [-9.732, 5.744, -16.192], [-0.046, 1.577, -16.13], [-7.367, 1.436, -16.029], [-11.42, 3.202, -15.521], [-9.119, 4.184, -15.408], [-6.288, 3.424, -14.565], [-1.954, 1.87, -14.244], [-0.399, 5.386, -14.275], [-10.05, 1.516, -14.219], [-5.572, 0.895, -14.142], [-3.494, 4.732, -14.164], [-7.989, 5.511, -14.056], [-5.996, 2.82, -12.12], [-10.043, 2.853, -12.113], [-0.011, 4.284, -12.088], [-1.932, 2.762, -11.948], [-8.055, 4.258, -11.948], [-3.925, 4.124, -11.884], [-6.04, 1.408, -10.088], [-10.057, 1.459, -10.078], [-1.963, 1.352, -9.998], [-12.004, 5.641, -10.02], [-8.069, 5.693, -9.984], [-4.017, 5.688, -9.992], [-6.027, 2.818, -8.05], [-10.034, 2.827, -8.026], [-2.001, 2.828, -8.023], [-4.018, 4.227, -8.028], [-12.032, 4.226, -8.03], [-8.032, 4.239, -8.024], [-8.029, 0.0, -6.022], [-10.037, 1.422, -6.022], [-4.015, 0.0, -6.022], [-6.022, 1.422, -6.022], [0.0, 0.0, -6.022], [-2.007, 1.422, -6.022], [-10.037, 2.833, -4.015], [-6.022, 2.833, -4.015], [-2.007, 2.833, -4.015], [-8.029, 4.245, -4.015], [-4.015, 4.245, -4.015], [0.0, 4.245, -4.015], [-8.029, 0.0, -2.007], [-10.037, 1.422, -2.007], [-4.015, 0.0, -2.007], [-6.022, 1.422, -2.007], [0.0, 0.0, -2.007], [-2.007, 1.422, -2.007], [-10.037, 2.833, 0.0], [-6.022, 2.833, 0.0], [-2.007, 2.833, 0.0], [-8.029, 4.245, 0.0], [-4.015, 4.245, 0.0], [0.0, 4.245, 0.0], [-8.029, 0.0, 2.007], [-10.037, 1.422, 2.007], [-4.015, 0.0, 2.007], [-6.022, 1.422, 2.007], [0.0, 0.0, 2.007], [-2.007, 1.422, 2.007], [-10.037, 2.833, 4.015], [-6.022, 2.833, 4.015], [-2.007, 2.833, 4.015], [-8.029, 4.245, 4.015], [-4.015, 4.245, 4.015], [0.0, 4.245, 4.015], [-8.029, 0.0, 6.022], [-10.037, 1.422, 6.022], [-4.015, 0.0, 6.022], [-6.022, 1.422, 6.022], [0.0, 0.0, 6.022], [-2.007, 1.422, 6.022], [-8.041, 4.235, 8.022], [-4.022, 4.227, 8.041], [-12.035, 4.238, 8.039], [-2.0, 2.832, 8.02], [-10.044, 2.824, 8.029], [-6.033, 2.826, 8.032], [-8.078, 5.691, 9.982], [-4.018, 5.699, 10.004], [-12.005, 5.628, 10.056], [-1.975, 1.357, 9.993], [-6.046, 1.413, 10.057], [-10.055, 1.461, 10.081], [-4.001, 4.214, 11.966], [-8.049, 4.292, 11.979], [-2.033, 2.769, 11.939], [-6.057, 2.895, 12.0], [-0.036, 4.192, 12.078], [-10.033, 2.805, 12.16], [-7.919, 5.656, 13.997], [-10.202, 1.193, 14.094], [-2.315, 1.798, 14.185], [-0.401, 5.341, 14.214], [-3.42, 4.517, 14.291], [-6.268, 2.091, 14.27], [-8.698, 3.928, 15.317], [-6.095, 5.03, 15.429], [-11.097, 3.047, 15.502], [-4.386, 2.156, 15.953], [-11.784, 1.487, 16.097], [-2.155, 5.903, 16.121], [-9.399, 5.428, 16.135], [-7.056, 3.653, 16.15], [-2.134, 3.282, 16.179], [-6.956, 0.769, 16.236], [-9.504, 2.568, 16.201], [-4.614, 4.809, 16.445], [-11.78, 4.326, 16.478], [-1.412, 1.732, 16.746], [-5.196, 1.052, 17.114], [-5.83, 2.779, 18.136], [-3.366, 1.206, 18.132], [-10.59, 0.601, 18.195], [-3.367, 3.96, 18.248], [-8.189, 1.687, 18.211], [-8.196, 4.529, 18.243], [-0.976, 5.136, 18.307], [-10.583, 3.426, 18.287], [-0.935, 2.326, 18.326], [-5.858, 5.596, 18.386], [-5.356, 3.442, 19.699], [-3.811, 0.514, 19.685], [-6.98, 0.788, 20.34], [-4.602, 1.936, 20.369], [-9.343, 5.381, 20.274], [-11.79, 4.275, 20.317], [-2.18, 3.127, 20.308], [-6.985, 3.706, 20.395], [-4.562, 4.822, 20.481], [-9.336, 2.538, 20.264], [-11.763, 1.432, 20.319], [-2.154, 0.29, 20.36], [-8.737, 1.108, 21.17], [-6.349, 2.218, 21.231], [-11.004, 5.66, 21.057], [-1.432, 4.511, 21.128], [-3.918, 3.312, 21.241], [-10.959, 2.848, 20.97], [-8.745, 3.927, 21.164], [-1.367, 1.718, 20.997], [-5.595, 5.621, 22.554], [-3.235, 1.097, 22.56], [-7.966, 4.529, 22.624], [-10.412, 3.394, 22.565], [-0.814, 2.245, 22.582], [-5.551, 2.956, 22.665], [-3.152, 4.099, 22.654], [-7.942, 1.816, 22.608], [-10.362, 0.674, 22.57], [-0.759, 5.22, 22.619], [-7.249, 0.332, 23.272], [-4.921, 1.421, 23.35], [-9.67, 4.85, 23.264], [-0.051, 3.704, 23.252], [-2.502, 2.548, 23.3]]}, "structure_relaxed_in_r2scan": {"lattice_angstrom": [[0.0, 5.667, 0.0], [-12.044, 0.0, 0.0], [-0.361, -2.021, 43.066]], "species": ["V", "V", "V", "V", "V", "V", "V", "V", "V", "V", "H", "H", "H", "H", "H", "H", "H", "V", "V", "V", "V", "V", "V", "V", "V", "V", "V", "H", "H", "As", "As", "Ga", "As", "As", "Ga", "Ga", "Al", "Al", "As", "Al", "As", "As", "As", "As", "As", "Ga", "Ga", "Ga", "Al", "Al", "Al", "As", "As", "As", "Ga", "As", "Ga", "As", "Ga", "As", "Al", "Al", "Al", "As", "As", "As", "Ga", "As", "Ga", "As", "Ga", "As", "Al", "Al", "Al", "As", "As", "As", "Ga", "As", "Ga", "As", "Ga", "As", "Al", "Al", "Al", "As", "As", "As", "Ga", "As", "Ga", "As", "Ga", "As", "As", "As", "As", "Al", "Al", "Al", "Ga", "Ga", "Ga", "As", "As", "As", "As", "As", "Al", "Al", "As", "Al", "Ga", "As", "As", "Ga", "Ga", "As", "H", "H", "H", "V", "V", "V", "V", "V", "V", "V", "V", "V", "V", "H", "H", "V", "V", "V", "V", "V", "V", "V", "V", "V", "V", "H", "H", "V", "V", "V", "V", "V", "V", "V", "V", "V", "V", "H", "H", "H", "H", "H", "H", "H", "H", "V", "V", "V", "V", "V", "V", "V", "V", "V", "V", "H", "H", "H", "H", "H"], "cartesian_positions_angstrom": [[-11.138, 3.522, -18.603], [-8.754, 4.703, -18.513], [-6.322, 5.829, -18.386], [-1.452, 2.406, -18.464], [-3.833, 1.271, -18.402], [-6.266, 3.128, -18.295], [-1.427, 5.361, -18.353], [-3.841, 4.256, -18.27], [-11.069, 0.839, -18.354], [-8.655, 1.978, -18.298], [-3.076, 2.733, -17.666], [-5.479, 1.642, -17.786], [-8.321, 0.395, -17.295], [-10.335, 4.442, -17.276], [-0.9, 2.96, -16.857], [-6.614, 5.584, -16.604], [-4.038, 0.827, -16.627], [-0.028, 4.497, -16.574], [-7.653, 4.088, -16.386], [-9.895, 2.87, -16.337], [-4.96, 2.332, -16.23], [-5.003, 5.018, -16.187], [-2.408, 0.329, -16.166], [-2.457, 3.407, -16.159], [-9.787, 5.732, -16.165], [-0.053, 1.565, -16.119], [-7.447, 1.442, -16.02], [-11.443, 3.208, -15.477], [-9.133, 4.177, -15.336], [-6.316, 3.413, -14.566], [-1.939, 1.892, -14.25], [-0.53, 5.333, -14.286], [-9.921, 1.572, -14.218], [-5.496, 0.913, -14.126], [-3.441, 4.722, -14.164], [-7.964, 5.542, -14.011], [-5.982, 2.817, -12.147], [-10.029, 2.882, -12.112], [-0.012, 4.288, -12.107], [-1.917, 2.754, -11.95], [-8.031, 4.266, -11.922], [-3.917, 4.11, -11.88], [-6.032, 1.422, -10.087], [-10.058, 1.471, -10.074], [-1.965, 1.349, -9.986], [-12.002, 5.644, -10.04], [-8.063, 5.713, -9.98], [-4.018, 5.679, -10.013], [-6.021, 2.828, -8.054], [-10.036, 2.837, -8.03], [-1.998, 2.834, -8.029], [-4.014, 4.241, -8.022], [-12.032, 4.24, -8.028], [-8.031, 4.25, -8.015], [-8.029, 0.0, -6.022], [-10.037, 1.422, -6.022], [-4.015, 0.0, -6.022], [-6.022, 1.422, -6.022], [0.0, 0.0, -6.022], [-2.007, 1.422, -6.022], [-10.037, 2.833, -4.015], [-6.022, 2.833, -4.015], [-2.007, 2.833, -4.015], [-8.029, 4.245, -4.015], [-4.015, 4.245, -4.015], [0.0, 4.245, -4.015], [-8.029, 0.0, -2.007], [-10.037, 1.422, -2.007], [-4.015, 0.0, -2.007], [-6.022, 1.422, -2.007], [0.0, 0.0, -2.007], [-2.007, 1.422, -2.007], [-10.037, 2.833, 0.0], [-6.022, 2.833, 0.0], [-2.007, 2.833, 0.0], [-8.029, 4.245, 0.0], [-4.015, 4.245, 0.0], [0.0, 4.245, 0.0], [-8.029, 0.0, 2.007], [-10.037, 1.422, 2.007], [-4.015, 0.0, 2.007], [-6.022, 1.422, 2.007], [0.0, 0.0, 2.007], [-2.007, 1.422, 2.007], [-10.037, 2.833, 4.015], [-6.022, 2.833, 4.015], [-2.007, 2.833, 4.015], [-8.029, 4.245, 4.015], [-4.015, 4.245, 4.015], [0.0, 4.245, 4.015], [-8.029, 0.0, 6.022], [-10.037, 1.422, 6.022], [-4.015, 0.0, 6.022], [-6.022, 1.422, 6.022], [0.0, 0.0, 6.022], [-2.007, 1.422, 6.022], [-8.041, 4.249, 8.018], [-4.02, 4.242, 8.036], [-12.038, 4.251, 8.036], [-1.999, 2.838, 8.027], [-10.047, 2.831, 8.038], [-6.03, 2.835, 8.038], [-8.077, 5.701, 9.995], [-4.018, 5.703, 10.018], [-12.006, 5.635, 10.074], [-1.979, 1.362, 9.991], [-6.043, 1.418, 10.051], [-10.058, 1.47, 10.089], [-4.014, 4.236, 11.984], [-8.05, 4.285, 11.972], [-2.053, 2.777, 11.947], [-6.052, 2.893, 12.013], [-0.049, 4.19, 12.087], [-10.034, 2.813, 12.188], [-7.913, 5.66, 13.972], [-10.201, 1.182, 14.065], [-2.319, 1.78, 14.182], [-0.504, 5.286, 14.233], [-3.408, 4.57, 14.313], [-6.237, 2.094, 14.281], [-8.758, 3.884, 15.209], [-6.141, 5.015, 15.408], [-11.157, 3.091, 15.43], [-4.413, 2.083, 15.968], [-11.836, 1.49, 16.029], [-2.202, 5.882, 16.167], [-9.452, 5.412, 16.098], [-7.115, 3.625, 16.113], [-2.182, 3.247, 16.184], [-7.033, 0.752, 16.226], [-9.572, 2.581, 16.168], [-4.713, 4.789, 16.523], [-11.818, 4.326, 16.514], [-1.422, 1.699, 16.745], [-5.294, 1.042, 17.114], [-5.876, 2.75, 18.123], [-3.401, 1.176, 18.17], [-10.582, 0.572, 18.145], [-3.383, 3.948, 18.281], [-8.219, 1.655, 18.175], [-8.216, 4.499, 18.213], [-0.995, 5.126, 18.31], [-10.552, 3.387, 18.261], [-0.944, 2.302, 18.303], [-5.894, 5.592, 18.399], [-5.283, 3.457, 19.633], [-3.746, 0.537, 19.749], [-6.977, 0.785, 20.336], [-4.616, 1.931, 20.372], [-9.312, 5.359, 20.237], [-11.738, 4.247, 20.278], [-2.16, 3.13, 20.286], [-6.941, 3.708, 20.375], [-4.547, 4.836, 20.478], [-9.289, 2.525, 20.236], [-11.718, 1.406, 20.274], [-2.089, 0.292, 20.316], [-8.734, 1.049, 21.246], [-6.334, 2.179, 21.286], [-10.974, 5.612, 21.095], [-1.365, 4.48, 21.11], [-3.86, 3.27, 21.249], [-10.929, 2.799, 20.98], [-8.67, 3.899, 21.144], [-1.308, 1.711, 20.957], [-5.575, 5.687, 22.526], [-3.218, 1.147, 22.518], [-7.934, 4.59, 22.574], [-10.37, 3.461, 22.507], [-0.768, 2.31, 22.515], [-5.533, 3.007, 22.661], [-3.126, 4.158, 22.608], [-7.896, 1.86, 22.604], [-10.306, 0.715, 22.551], [-0.708, 5.264, 22.562], [-7.227, 0.347, 23.31], [-4.864, 1.45, 23.344], [-9.633, 4.857, 23.299], [0.017, 3.743, 23.219], [-2.431, 2.581, 23.23]]}}, {"contact_face": "(001)", "contact_strains_percent": [6.8, -6.1], "area_angstrom2": 45.5, "formula": "H19Al14As31Ga16V41", "electron_barrier_eV": 0.58, "hole_barrier_eV": 1.16, "interface_energy_J_per_m2": 0.94, "k_mesh": [4, 4, 1], "largest_force_eV_per_angstrom": 0.06, "relaxation_settled": true, "thickest_mixed_layer_angstrom": 0.3, "contact_atoms": 60, "contact_atoms_over_3.6_angstrom_from_the_semiconductors": 38, "structure_from_the_learned_potential": {"lattice_angstrom": [[4.015, 5.667, 0.0], [-4.015, 5.667, 0.0], [-0.337, -0.236, 43.38]], "species": ["V", "V", "V", "V", "V", "V", "V", "H", "H", "V", "V", "V", "V", "V", "V", "V", "H", "H", "H", "As", "As", "Ga", "Ga", "Al", "Al", "As", "As", "As", "As", "Ga", "Ga", "Al", "Al", "As", "As", "Ga", "As", "Ga", "As", "Al", "Al", "As", "As", "Ga", "As", "Ga", "As", "Al", "Al", "As", "As", "Ga", "As", "Ga", "As", "Al", "Al", "As", "As", "Ga", "As", "Ga", "As", "As", "As", "Al", "Al", "Ga", "Ga", "As", "As", "As", "As", "Al", "Al", "Ga", "As", "Ga", "As", "V", "V", "V", "V", "V", "As", "V", "V", "V", "V", "V", "V", "V", "V", "H", "H", "V", "V", "V", "V", "V", "V", "V", "H", "H", "H", "H", "H", "V", "V", "V", "V", "V", "V", "V", "H", "H", "H", "H", "H", "H", "H"], "cartesian_positions_angstrom": [[0.234, 2.331, -18.404], [-2.1, 3.939, -18.348], [-1.544, 6.407, -18.35], [1.319, 7.229, -18.29], [0.815, 4.716, -18.406], [-0.338, 11.226, -18.311], [-0.945, 8.836, -18.268], [0.012, 6.044, -17.531], [2.496, 6.413, -17.326], [-0.511, 4.395, -16.38], [-0.995, 2.034, -16.274], [-2.778, 5.993, -16.284], [1.737, 2.819, -16.188], [0.609, 9.269, -16.158], [2.359, 5.194, -16.092], [-0.051, 6.938, -16.017], [-2.05, 4.544, -15.418], [0.068, 3.089, -15.315], [-1.067, 9.426, -15.21], [1.736, 7.353, -14.215], [-1.822, 7.045, -14.096], [0.013, 11.292, -14.116], [0.278, 5.266, -14.098], [-1.96, 8.451, -12.061], [1.953, 8.533, -12.044], [-0.028, 9.976, -12.039], [0.026, 4.152, -11.99], [1.993, 7.093, -10.063], [-1.984, 7.069, -10.048], [-0.001, 11.356, -10.006], [0.01, 5.648, -10.008], [-1.999, 8.488, -8.027], [2.001, 8.498, -8.026], [-0.002, 9.91, -8.033], [0.005, 4.221, -8.028], [4.015, 5.667, -6.022], [-2.007, 7.089, -6.022], [0.0, 5.667, -6.022], [2.007, 7.089, -6.022], [2.007, 2.833, -4.015], [2.007, 8.5, -4.015], [0.0, 9.911, -4.015], [0.0, 4.245, -4.015], [4.015, 5.667, -2.007], [-2.007, 7.089, -2.007], [0.0, 5.667, -2.007], [2.007, 7.089, -2.007], [-2.007, 8.5, 0.0], [2.007, 8.5, 0.0], [0.0, 9.911, 0.0], [0.0, 4.245, 0.0], [4.015, 5.667, 2.007], [-2.007, 7.089, 2.007], [0.0, 5.667, 2.007], [2.007, 7.089, 2.007], [-2.007, 8.5, 4.015], [2.007, 8.5, 4.015], [0.0, 9.911, 4.015], [0.0, 4.245, 4.015], [4.015, 5.667, 6.022], [-2.007, 7.089, 6.022], [0.0, 5.667, 6.022], [2.007, 7.089, 6.022], [-0.021, 4.251, 8.025], [0.015, 9.878, 8.022], [-2.025, 8.512, 8.034], [2.02, 8.47, 8.035], [-0.054, 5.721, 9.978], [0.044, 11.278, 10.02], [2.037, 7.009, 10.032], [-2.043, 7.149, 10.1], [-0.107, 4.314, 11.964], [0.111, 9.803, 12.024], [1.943, 2.997, 12.061], [2.078, 8.321, 12.081], [-3.516, 5.486, 14.017], [2.127, 6.684, 14.054], [-0.286, 5.441, 14.109], [1.377, 2.376, 14.391], [-1.997, 5.82, 16.039], [-0.359, 1.658, 16.073], [3.049, 5.014, 16.175], [0.821, 6.538, 16.192], [0.265, 4.06, 16.313], [1.342, 9.047, 16.338], [-1.287, 8.183, 16.353], [1.131, 2.028, 18.166], [1.656, 4.572, 18.264], [-3.47, 5.346, 18.203], [2.282, 6.976, 18.272], [-0.589, 6.134, 18.286], [-1.157, 3.762, 18.326], [0.025, 8.529, 18.407], [-1.144, 9.457, 19.293], [1.021, 2.869, 19.69], [-1.473, 8.197, 20.526], [3.111, 5.024, 20.498], [0.896, 6.528, 20.452], [-0.289, 1.775, 20.396], [1.437, 9.003, 20.424], [0.282, 4.205, 20.512], [-2.057, 5.778, 20.364], [-1.332, 4.407, 21.124], [-0.149, 9.234, 21.139], [2.154, 7.583, 21.108], [-3.604, 6.049, 21.132], [-0.738, 6.7, 21.053], [1.753, 4.591, 22.667], [2.286, 7.013, 22.726], [-0.01, 8.642, 22.745], [-1.138, 3.765, 22.704], [-3.461, 5.4, 22.72], [-0.563, 6.214, 22.711], [1.146, 2.18, 22.64], [0.976, 5.896, 23.645], [2.379, 8.102, 24.107], [0.121, 9.793, 24.083], [-1.048, 4.903, 24.068], [0.687, 0.829, 24.071], [-0.496, 7.357, 24.1], [1.296, 3.216, 24.083]]}, "structure_relaxed_in_r2scan": {"lattice_angstrom": [[4.015, 5.667, 0.0], [-4.015, 5.667, 0.0], [-0.418, -0.233, 43.319]], "species": ["V", "V", "V", "V", "V", "V", "V", "H", "H", "V", "V", "V", "V", "V", "V", "V", "H", "H", "H", "As", "As", "Ga", "Ga", "Al", "Al", "As", "As", "As", "As", "Ga", "Ga", "Al", "Al", "As", "As", "Ga", "As", "Ga", "As", "Al", "Al", "As", "As", "Ga", "As", "Ga", "As", "Al", "Al", "As", "As", "Ga", "As", "Ga", "As", "Al", "Al", "As", "As", "Ga", "As", "Ga", "As", "As", "As", "Al", "Al", "Ga", "Ga", "As", "As", "As", "As", "Al", "Al", "Ga", "As", "Ga", "As", "V", "V", "V", "V", "V", "As", "V", "V", "V", "V", "V", "V", "V", "V", "H", "H", "V", "V", "V", "V", "V", "V", "V", "H", "H", "H", "H", "H", "V", "V", "V", "V", "V", "V", "V", "H", "H", "H", "H", "H", "H", "H"], "cartesian_positions_angstrom": [[0.223, 2.32, -18.367], [-2.095, 3.928, -18.324], [-1.535, 6.388, -18.329], [1.325, 7.22, -18.279], [0.819, 4.691, -18.373], [-0.346, 11.214, -18.31], [-0.939, 8.827, -18.248], [0.049, 6.035, -17.495], [2.527, 6.411, -17.309], [-0.509, 4.406, -16.363], [-1.015, 2.05, -16.25], [-2.83, 6.013, -16.307], [1.727, 2.822, -16.14], [0.57, 9.295, -16.15], [2.31, 5.211, -16.062], [-0.063, 6.937, -16.005], [-2.096, 4.586, -15.416], [0.056, 3.1, -15.281], [-1.094, 9.483, -15.155], [1.74, 7.356, -14.204], [-1.821, 7.027, -14.11], [-0.004, 11.292, -14.126], [0.326, 5.26, -14.075], [-1.955, 8.442, -12.095], [1.957, 8.54, -12.049], [-0.032, 9.982, -12.042], [0.036, 4.148, -11.973], [1.993, 7.098, -10.055], [-1.982, 7.071, -10.051], [-0.001, 11.357, -10.02], [0.012, 5.646, -10.016], [-1.997, 8.487, -8.041], [2.0, 8.5, -8.035], [-0.003, 9.923, -8.029], [0.007, 4.232, -8.02], [4.015, 5.667, -6.022], [-2.007, 7.089, -6.022], [0.0, 5.667, -6.022], [2.007, 7.089, -6.022], [2.007, 2.833, -4.015], [2.007, 8.5, -4.015], [0.0, 9.911, -4.015], [0.0, 4.245, -4.015], [4.015, 5.667, -2.007], [-2.007, 7.089, -2.007], [0.0, 5.667, -2.007], [2.007, 7.089, -2.007], [-2.007, 8.5, 0.0], [2.007, 8.5, 0.0], [0.0, 9.911, 0.0], [0.0, 4.245, 0.0], [4.015, 5.667, 2.007], [-2.007, 7.089, 2.007], [0.0, 5.667, 2.007], [2.007, 7.089, 2.007], [-2.007, 8.5, 4.015], [2.007, 8.5, 4.015], [0.0, 9.911, 4.015], [0.0, 4.245, 4.015], [4.015, 5.667, 6.022], [-2.007, 7.089, 6.022], [0.0, 5.667, 6.022], [2.007, 7.089, 6.022], [-0.011, 4.258, 8.02], [0.02, 9.887, 8.02], [-2.017, 8.505, 8.051], [2.026, 8.469, 8.051], [-0.036, 5.718, 9.987], [0.052, 11.271, 10.038], [2.048, 7.015, 10.043], [-2.033, 7.143, 10.106], [-0.093, 4.306, 11.962], [0.115, 9.796, 12.033], [1.951, 2.987, 12.101], [2.088, 8.312, 12.121], [-3.427, 5.445, 14.031], [2.136, 6.668, 14.056], [-0.329, 5.535, 14.06], [1.379, 2.334, 14.406], [-1.911, 5.857, 16.038], [-0.358, 1.67, 16.088], [3.103, 5.055, 16.151], [0.789, 6.569, 16.18], [0.259, 4.112, 16.268], [1.377, 9.076, 16.346], [-1.276, 8.274, 16.347], [1.159, 2.066, 18.172], [1.67, 4.624, 18.212], [-3.446, 5.383, 18.197], [2.291, 7.015, 18.264], [-0.572, 6.183, 18.285], [-1.099, 3.782, 18.314], [0.029, 8.574, 18.39], [-1.215, 9.447, 19.27], [0.998, 2.777, 19.754], [-1.441, 8.21, 20.505], [3.121, 5.039, 20.444], [0.903, 6.554, 20.427], [-0.286, 1.775, 20.4], [1.432, 9.018, 20.404], [0.323, 4.207, 20.481], [-2.033, 5.777, 20.363], [-1.31, 4.376, 21.079], [-0.159, 9.28, 21.158], [2.15, 7.608, 21.108], [-3.602, 6.026, 21.094], [-0.732, 6.714, 21.053], [1.753, 4.556, 22.638], [2.294, 6.963, 22.692], [0.007, 8.606, 22.728], [-1.134, 3.724, 22.668], [-3.432, 5.374, 22.683], [-0.563, 6.172, 22.689], [1.16, 2.149, 22.623], [1.016, 5.85, 23.644], [2.278, 8.101, 24.034], [0.036, 9.8, 24.007], [-1.164, 4.877, 24.012], [0.607, 0.864, 23.986], [-0.632, 7.343, 24.033], [1.216, 3.241, 24.007]]}}, {"contact_face": "(110)", "contact_strains_percent": [1.8, -4.3], "area_angstrom2": 91.0, "formula": "H43Al26As56Ga27V88", "electron_barrier_eV": 0.9, "hole_barrier_eV": 0.84, "interface_energy_J_per_m2": 1.19, "rough_electron_barriers_at_the_semiconductors_upper_and_lower_faces_from_the_field_in_its_middle_eV": [0.8, 1.01], "k_mesh": [4, 2, 1], "largest_force_eV_per_angstrom": 0.073, "relaxation_settled": true, "thickest_mixed_layer_angstrom": 0.0, "contact_atoms": 131, "contact_atoms_over_3.6_angstrom_from_the_semiconductors": 80, "structure_from_the_learned_potential": {"lattice_angstrom": [[4.015, 5.667, 0.0], [-12.044, 5.667, 0.0], [0.495, 2.709, 40.61]], "species": ["H", "H", "H", "H", "H", "H", "H", "V", "V", "V", "V", "V", "V", "V", "V", "H", "H", "V", "H", "V", "H", "V", "V", "V", "V", "V", "V", "H", "H", "H", "H", "V", "V", "V", "H", "V", "V", "H", "V", "V", "V", "As", "As", "As", "As", "Ga", "Ga", "Ga", "As", "Al", "Al", "Al", "As", "As", "Al", "As", "As", "As", "Ga", "As", "As", "Ga", "Ga", "Ga", "Al", "Al", "Al", "Al", "As", "As", "As", "As", "Ga", "As", "Ga", "As", "Ga", "As", "Ga", "As", "Al", "Al", "Al", "Al", "As", "As", "As", "As", "Ga", "As", "Ga", "As", "Ga", "As", "Ga", "As", "Al", "Al", "Al", "Al", "As", "As", "As", "As", "Ga", "As", "Ga", "As", "Ga", "As", "Ga", "As", "Al", "Al", "Al", "Al", "As", "As", "As", "As", "Ga", "As", "Ga", "As", "Ga", "As", "Ga", "As", "As", "As", "As", "As", "Al", "Al", "Al", "Al", "Ga", "Ga", "As", "Ga", "Ga", "As", "As", "As", "Al", "Al", "As", "As", "As", "As", "H", "H", "V", "V", "V", "V", "V", "V", "V", "V", "V", "H", "V", "H", "H", "V", "V", "V", "H", "V", "V", "V", "H", "H", "H", "H", "V", "V", "V", "V", "V", "V", "V", "V", "V", "V", "V", "V", "V", "V", "V", "V", "H", "H", "H", "H", "H", "H", "H", "H", "V", "V", "V", "V", "V", "V", "V", "V", "V", "V", "V", "V", "V", "V", "V", "V", "H", "H", "H", "H", "H", "H", "H", "H", "V", "V", "V", "V", "V", "V", "V", "V", "V", "V", "V", "V", "V", "V", "V", "V"], "cartesian_positions_angstrom": [[-4.214, 7.617, -18.924], [-0.749, 4.099, -18.882], [-6.789, 6.914, -18.826], [1.056, 5.056, -18.674], [-3.825, 3.132, -17.807], [-8.316, 10.92, -17.849], [-9.808, 5.948, -17.808], [-2.866, 4.58, -17.721], [-8.909, 7.45, -17.756], [-11.424, 6.773, -17.77], [-5.468, 3.839, -17.659], [2.12, 6.069, -17.705], [-3.913, 8.828, -17.619], [-0.44, 5.322, -17.655], [-6.446, 8.127, -17.624], [-3.184, 7.177, -17.324], [-4.997, 7.761, -16.642], [1.765, 3.53, -16.695], [1.008, 5.152, -16.63], [-4.334, 6.164, -16.446], [-2.522, 8.772, -16.44], [-6.759, 5.624, -16.399], [-3.292, 2.216, -16.395], [-7.818, 9.913, -16.44], [-9.242, 4.989, -16.403], [-1.728, 7.122, -16.356], [-0.752, 2.909, -16.415], [-8.287, 6.5, -16.38], [-6.262, 9.245, -16.142], [-3.542, 4.388, -16.063], [-11.248, 5.911, -16.129], [3.057, 6.276, -15.346], [-1.969, 4.906, -15.123], [-7.973, 7.644, -15.096], [-0.418, 4.08, -15.083], [-5.416, 8.253, -15.013], [-10.45, 7.07, -15.037], [-0.016, 2.102, -14.99], [0.542, 5.567, -14.988], [-6.965, 3.575, -14.81], [-4.535, 4.254, -14.605], [2.577, 3.93, -14.491], [-3.418, 6.782, -14.246], [-2.368, 2.26, -14.145], [-6.248, 6.053, -14.021], [-0.926, 7.331, -13.944], [-8.866, 5.321, -13.939], [-7.497, 11.274, -13.325], [0.071, 4.445, -12.3], [-6.155, 8.295, -12.24], [-10.174, 8.353, -12.286], [-1.867, 8.576, -11.979], [-4.117, 9.696, -11.987], [-3.971, 4.353, -11.956], [-1.921, 3.083, -11.86], [-8.082, 9.693, -11.621], [-6.068, 7.04, -10.103], [-10.049, 7.067, -10.11], [0.046, 5.69, -10.155], [-1.983, 7.101, -10.034], [-1.942, 1.436, -10.044], [-8.057, 5.625, -10.016], [-4.02, 5.748, -9.997], [-8.002, 11.325, -9.832], [-6.04, 8.455, -8.065], [-10.06, 8.476, -8.062], [-1.983, 8.508, -8.025], [-1.988, 2.849, -8.03], [0.014, 4.274, -8.095], [-3.999, 4.259, -8.033], [-8.045, 4.203, -8.026], [-8.039, 9.854, -7.927], [-8.029, 5.667, -6.022], [-6.022, 7.089, -6.022], [-4.015, 5.667, -6.022], [-2.007, 7.089, -6.022], [4.015, 5.667, -6.022], [-10.037, 7.089, -6.022], [0.0, 5.667, -6.022], [-2.007, 1.422, -6.022], [-6.022, 8.5, -4.015], [-6.022, 2.833, -4.015], [2.007, 2.833, -4.015], [-2.007, 2.833, -4.015], [-8.029, 4.245, -4.015], [-4.015, 4.245, -4.015], [-8.029, 9.911, -4.015], [0.0, 4.245, -4.015], [-8.029, 5.667, -2.007], [-6.022, 7.089, -2.007], [-4.015, 5.667, -2.007], [-2.007, 7.089, -2.007], [4.015, 5.667, -2.007], [-10.037, 7.089, -2.007], [0.0, 5.667, -2.007], [-2.007, 1.422, -2.007], [-6.022, 8.5, 0.0], [-6.022, 2.833, 0.0], [-10.037, 8.5, 0.0], [-2.007, 2.833, 0.0], [-8.029, 4.245, 0.0], [-4.015, 4.245, 0.0], [-8.029, 9.911, 0.0], [0.0, 4.245, 0.0], [-8.029, 5.667, 2.007], [-6.022, 7.089, 2.007], [-4.015, 5.667, 2.007], [-2.007, 7.089, 2.007], [4.015, 5.667, 2.007], [-10.037, 7.089, 2.007], [0.0, 5.667, 2.007], [-2.007, 1.422, 2.007], [-6.022, 8.5, 4.015], [-6.022, 2.833, 4.015], [-10.037, 8.5, 4.015], [-2.007, 2.833, 4.015], [-8.029, 4.245, 4.015], [-4.015, 4.245, 4.015], [-8.029, 9.911, 4.015], [0.0, 4.245, 4.015], [-8.029, 5.667, 6.022], [-6.022, 7.089, 6.022], [-4.015, 5.667, 6.022], [-2.007, 7.089, 6.022], [4.015, 5.667, 6.022], [-10.037, 7.089, 6.022], [0.0, 5.667, 6.022], [-2.007, 1.422, 6.022], [0.089, 4.233, 7.899], [-7.983, 4.129, 7.958], [-3.98, 4.119, 7.965], [-8.135, 9.974, 8.065], [-6.121, 8.612, 7.944], [-1.882, 2.826, 8.062], [-1.98, 8.364, 8.106], [-10.024, 8.425, 8.12], [-4.037, 5.712, 9.755], [-7.863, 5.38, 10.023], [-6.052, 7.027, 9.811], [-0.64, 4.882, 10.09], [3.226, 5.326, 10.357], [-1.997, 6.94, 10.215], [-10.222, 5.507, 10.695], [-1.329, 2.242, 10.502], [1.383, 2.427, 10.656], [-5.848, 8.702, 11.639], [-7.366, 3.656, 11.85], [-4.39, 4.418, 11.835], [-8.375, 8.023, 11.948], [0.483, 6.042, 11.97], [3.388, 5.856, 12.615], [-1.752, 4.328, 12.522], [-0.147, 3.627, 12.559], [-6.189, 6.277, 12.664], [-1.197, 7.833, 12.631], [-3.682, 6.988, 12.681], [-8.711, 5.664, 12.799], [-2.643, 2.777, 12.677], [2.377, 4.338, 12.754], [-7.2, 10.558, 12.903], [-9.929, 7.479, 13.988], [-2.912, 6.036, 13.906], [-1.297, 5.308, 13.942], [0.523, 2.562, 13.794], [-1.878, 1.851, 13.94], [-4.841, 8.785, 14.011], [-0.327, 1.037, 14.142], [-6.34, 3.925, 14.047], [-6.468, 9.589, 14.172], [-7.345, 8.111, 14.154], [-3.865, 4.602, 14.173], [1.156, 6.07, 14.252], [-1.115, 7.048, 14.241], [-6.191, 5.64, 14.287], [-8.667, 4.838, 14.369], [-8.898, 8.425, 15.024], [-2.679, 7.295, 15.225], [-8.722, 10.147, 15.348], [0.81, 3.732, 15.251], [-10.194, 5.2, 15.349], [-1.679, 3.058, 15.288], [-5.124, 6.579, 15.313], [-7.654, 5.88, 15.332], [-4.165, 2.383, 15.335], [-0.422, 5.507, 16.57], [-2.961, 4.828, 16.584], [2.086, 6.235, 16.616], [-6.42, 8.309, 16.598], [-5.517, 4.101, 16.595], [-8.935, 7.613, 16.605], [-3.96, 9.004, 16.544], [0.584, 1.28, 16.564], [-2.045, 6.313, 16.575], [-4.617, 5.607, 16.713], [-0.223, 7.22, 16.912], [-8.733, 9.325, 16.929], [-7.381, 4.949, 16.824], [0.793, 2.988, 16.862], [-6.156, 10.002, 16.892], [-1.726, 2.288, 16.884], [-0.703, 3.307, 17.851], [-3.233, 2.608, 17.857], [1.806, 3.986, 17.876], [-6.704, 6.135, 17.892], [-1.78, 7.531, 17.837], [-9.183, 5.391, 17.85], [-4.246, 6.837, 17.897], [-7.69, 10.36, 17.868], [0.526, 5.759, 19.116], [-2.053, 5.054, 19.136], [-0.964, 0.787, 19.076], [-5.562, 8.557, 19.152], [-4.59, 4.336, 19.14], [-8.025, 7.821, 19.123], [-7.066, 3.574, 19.129], [-10.504, 7.127, 19.068], [-1.117, 6.529, 19.152], [-3.675, 5.826, 19.24], [-3.326, 1.808, 19.465], [-7.627, 9.493, 19.42], [-6.233, 5.12, 19.272], [1.787, 3.15, 19.459], [-8.685, 4.404, 19.233], [-0.759, 2.485, 19.447], [0.253, 3.548, 20.387], [-2.28, 2.868, 20.359], [2.795, 4.234, 20.383], [-5.838, 6.338, 20.483], [-4.884, 2.117, 20.369], [-8.336, 5.664, 20.407], [-3.359, 7.051, 20.457], [-10.782, 4.964, 20.411], [1.415, 6.03, 21.576], [-1.153, 5.305, 21.674], [-0.05, 1.064, 21.535], [-4.667, 8.798, 21.676], [-3.692, 4.598, 21.635], [-7.163, 8.08, 21.682], [-6.114, 3.88, 21.656], [-9.614, 7.419, 21.6]]}, "structure_relaxed_in_r2scan": {"lattice_angstrom": [[4.015, 5.667, 0.0], [-12.044, 5.667, 0.0], [0.448, 2.754, 40.61]], "species": ["H", "H", "H", "H", "H", "H", "H", "V", "V", "V", "V", "V", "V", "V", "V", "H", "H", "V", "H", "V", "H", "V", "V", "V", "V", "V", "V", "H", "H", "H", "H", "V", "V", "V", "H", "V", "V", "H", "V", "V", "V", "As", "As", "As", "As", "Ga", "Ga", "Ga", "As", "Al", "Al", "Al", "As", "As", "Al", "As", "As", "As", "Ga", "As", "As", "Ga", "Ga", "Ga", "Al", "Al", "Al", "Al", "As", "As", "As", "As", "Ga", "As", "Ga", "As", "Ga", "As", "Ga", "As", "Al", "Al", "Al", "Al", "As", "As", "As", "As", "Ga", "As", "Ga", "As", "Ga", "As", "Ga", "As", "Al", "Al", "Al", "Al", "As", "As", "As", "As", "Ga", "As", "Ga", "As", "Ga", "As", "Ga", "As", "Al", "Al", "Al", "Al", "As", "As", "As", "As", "Ga", "As", "Ga", "As", "Ga", "As", "Ga", "As", "As", "As", "As", "As", "Al", "Al", "Al", "Al", "Ga", "Ga", "As", "Ga", "Ga", "As", "As", "As", "Al", "Al", "As", "As", "As", "As", "H", "H", "V", "V", "V", "V", "V", "V", "V", "V", "V", "H", "V", "H", "H", "V", "V", "V", "H", "V", "V", "V", "H", "H", "H", "H", "V", "V", "V", "V", "V", "V", "V", "V", "V", "V", "V", "V", "V", "V", "V", "V", "H", "H", "H", "H", "H", "H", "H", "H", "V", "V", "V", "V", "V", "V", "V", "V", "V", "V", "V", "V", "V", "V", "V", "V", "H", "H", "H", "H", "H", "H", "H", "H", "V", "V", "V", "V", "V", "V", "V", "V", "V", "V", "V", "V", "V", "V", "V", "V"], "cartesian_positions_angstrom": [[-4.193, 7.631, -18.914], [-0.71, 4.074, -18.882], [-6.766, 6.9, -18.804], [1.116, 5.022, -18.643], [-3.748, 3.146, -17.898], [-8.264, 10.927, -17.861], [-9.703, 5.958, -17.877], [-2.843, 4.612, -17.738], [-8.886, 7.488, -17.702], [-11.389, 6.77, -17.723], [-5.412, 3.875, -17.685], [2.148, 6.083, -17.704], [-3.883, 8.882, -17.648], [-0.431, 5.329, -17.684], [-6.436, 8.154, -17.628], [-3.16, 7.218, -17.395], [-4.973, 7.847, -16.661], [1.747, 3.58, -16.671], [1.001, 5.255, -16.589], [-4.294, 6.264, -16.449], [-2.482, 8.823, -16.473], [-6.69, 5.653, -16.388], [-3.294, 2.21, -16.454], [-7.806, 9.975, -16.388], [-9.202, 5.014, -16.386], [-1.726, 7.144, -16.412], [-0.756, 2.911, -16.416], [-8.235, 6.507, -16.373], [-6.252, 9.294, -16.173], [-3.718, 4.463, -16.183], [-10.878, 5.821, -16.157], [2.994, 6.27, -15.307], [-2.026, 4.928, -15.192], [-7.969, 7.68, -15.101], [-0.496, 4.054, -15.009], [-5.48, 8.274, -15.04], [-10.5, 7.111, -15.014], [-0.097, 2.089, -14.932], [0.464, 5.541, -14.944], [-7.003, 3.551, -14.845], [-4.592, 4.297, -14.652], [2.541, 3.936, -14.49], [-3.454, 6.791, -14.192], [-2.434, 2.331, -14.2], [-6.32, 6.086, -13.949], [-0.974, 7.375, -14.029], [-8.864, 5.373, -13.904], [-7.477, 11.252, -13.339], [0.05, 4.438, -12.284], [-6.144, 8.26, -12.19], [-10.184, 8.389, -12.207], [-1.916, 8.564, -11.967], [-4.14, 9.683, -11.988], [-4.025, 4.338, -11.966], [-1.956, 3.092, -11.886], [-8.066, 9.668, -11.636], [-6.074, 7.021, -10.058], [-10.051, 7.046, -10.084], [0.037, 5.674, -10.144], [-1.999, 7.077, -10.028], [-1.958, 1.432, -10.063], [-8.057, 5.596, -10.018], [-4.035, 5.719, -9.994], [-8.015, 11.31, -9.855], [-6.046, 8.465, -8.054], [-10.064, 8.476, -8.057], [-1.99, 8.5, -8.034], [-1.994, 2.838, -8.042], [0.009, 4.271, -8.08], [-4.002, 4.25, -8.023], [-8.048, 4.203, -8.011], [-8.048, 9.866, -7.929], [-8.029, 5.667, -6.022], [-6.022, 7.089, -6.022], [-4.015, 5.667, -6.022], [-2.007, 7.089, -6.022], [4.015, 5.667, -6.022], [-10.037, 7.089, -6.022], [0.0, 5.667, -6.022], [-2.007, 1.422, -6.022], [-6.022, 8.5, -4.015], [-6.022, 2.833, -4.015], [2.007, 2.833, -4.015], [-2.007, 2.833, -4.015], [-8.029, 4.245, -4.015], [-4.015, 4.245, -4.015], [-8.029, 9.911, -4.015], [0.0, 4.245, -4.015], [-8.029, 5.667, -2.007], [-6.022, 7.089, -2.007], [-4.015, 5.667, -2.007], [-2.007, 7.089, -2.007], [4.015, 5.667, -2.007], [-10.037, 7.089, -2.007], [0.0, 5.667, -2.007], [-2.007, 1.422, -2.007], [-6.022, 8.5, 0.0], [-6.022, 2.833, 0.0], [-10.037, 8.5, 0.0], [-2.007, 2.833, 0.0], [-8.029, 4.245, 0.0], [-4.015, 4.245, 0.0], [-8.029, 9.911, 0.0], [0.0, 4.245, 0.0], [-8.029, 5.667, 2.007], [-6.022, 7.089, 2.007], [-4.015, 5.667, 2.007], [-2.007, 7.089, 2.007], [4.015, 5.667, 2.007], [-10.037, 7.089, 2.007], [0.0, 5.667, 2.007], [-2.007, 1.422, 2.007], [-6.022, 8.5, 4.015], [-6.022, 2.833, 4.015], [-10.037, 8.5, 4.015], [-2.007, 2.833, 4.015], [-8.029, 4.245, 4.015], [-4.015, 4.245, 4.015], [-8.029, 9.911, 4.015], [0.0, 4.245, 4.015], [-8.029, 5.667, 6.022], [-6.022, 7.089, 6.022], [-4.015, 5.667, 6.022], [-2.007, 7.089, 6.022], [4.015, 5.667, 6.022], [-10.037, 7.089, 6.022], [0.0, 5.667, 6.022], [-2.007, 1.422, 6.022], [0.128, 4.211, 7.882], [-7.952, 4.147, 7.967], [-3.962, 4.117, 7.936], [-8.154, 9.95, 8.066], [-6.098, 8.627, 7.955], [-1.862, 2.837, 8.058], [-1.962, 8.364, 8.104], [-10.028, 8.35, 8.187], [-3.998, 5.718, 9.727], [-7.811, 5.425, 10.04], [-6.004, 7.048, 9.824], [-0.642, 4.891, 10.05], [3.206, 5.3, 10.362], [-1.972, 6.951, 10.197], [-10.201, 5.344, 10.593], [-1.322, 2.274, 10.519], [1.375, 2.23, 10.786], [-5.784, 8.681, 11.667], [-7.323, 3.65, 11.889], [-4.377, 4.44, 11.769], [-8.342, 8.004, 11.886], [0.486, 6.011, 11.926], [3.376, 5.813, 12.537], [-1.731, 4.3, 12.508], [-0.11, 3.597, 12.563], [-6.12, 6.24, 12.62], [-1.161, 7.816, 12.642], [-3.63, 6.956, 12.724], [-8.664, 5.623, 12.756], [-2.676, 2.776, 12.684], [2.399, 4.293, 12.728], [-7.152, 10.588, 12.835], [-9.956, 7.476, 13.912], [-2.946, 6.05, 14.037], [-1.324, 5.297, 13.943], [0.492, 2.609, 13.889], [-1.928, 1.872, 13.968], [-4.864, 8.799, 14.047], [-0.355, 1.067, 14.066], [-6.363, 3.903, 14.107], [-6.51, 9.594, 14.184], [-7.365, 8.108, 14.096], [-3.885, 4.59, 14.125], [1.157, 6.057, 14.182], [-1.165, 7.053, 14.268], [-6.244, 5.655, 14.279], [-8.723, 4.858, 14.365], [-8.914, 8.412, 14.979], [-2.693, 7.316, 15.277], [-8.704, 10.15, 15.283], [0.846, 3.751, 15.258], [-10.229, 5.221, 15.324], [-1.648, 3.071, 15.274], [-5.157, 6.578, 15.326], [-7.695, 5.89, 15.327], [-4.131, 2.36, 15.321], [-0.404, 5.51, 16.557], [-2.924, 4.822, 16.562], [2.084, 6.234, 16.564], [-6.484, 8.321, 16.584], [-5.477, 4.114, 16.592], [-8.99, 7.618, 16.59], [-4.008, 9.057, 16.573], [0.55, 1.293, 16.537], [-2.026, 6.316, 16.623], [-4.538, 5.6, 16.702], [-0.226, 7.231, 16.937], [-8.741, 9.333, 16.886], [-7.112, 4.887, 16.714], [0.8, 2.989, 16.868], [-6.198, 10.014, 16.895], [-1.706, 2.281, 16.876], [-0.691, 3.307, 17.846], [-3.201, 2.614, 17.851], [1.808, 4.0, 17.855], [-6.786, 6.156, 17.889], [-1.778, 7.57, 17.85], [-9.271, 5.431, 17.87], [-4.283, 6.882, 17.889], [-7.738, 10.369, 17.858], [0.528, 5.76, 19.093], [-2.028, 5.072, 19.113], [-1.001, 0.796, 19.072], [-5.626, 8.589, 19.146], [-4.572, 4.376, 19.112], [-8.102, 7.85, 19.131], [-7.098, 3.631, 19.124], [-10.576, 7.158, 19.082], [-1.104, 6.549, 19.173], [-3.63, 5.854, 19.204], [-3.309, 1.81, 19.485], [-7.696, 9.513, 19.448], [-6.192, 5.14, 19.249], [1.763, 3.177, 19.466], [-8.727, 4.42, 19.25], [-0.745, 2.492, 19.465], [0.236, 3.582, 20.402], [-2.28, 2.894, 20.369], [2.745, 4.26, 20.409], [-5.883, 6.394, 20.462], [-4.892, 2.162, 20.362], [-8.403, 5.698, 20.414], [-3.385, 7.104, 20.424], [-10.855, 4.987, 20.419], [1.389, 6.048, 21.593], [-1.176, 5.339, 21.656], [-0.118, 1.096, 21.562], [-4.704, 8.858, 21.655], [-3.712, 4.652, 21.592], [-7.214, 8.135, 21.685], [-6.14, 3.938, 21.611], [-9.692, 7.443, 21.614]]}}], "notes_on_the_results": {"notes": ["the search could add or remove atoms at the chemical potentials given, as if from a reservoir, and the interface energy includes what that gained; had the two crystals been their only source, with pure elements left over or the alloy's proportions shifted, the same cells would give 1.15 J/m², or less if those elements reacted in turn"]}, "run_times": ["structure search with the learned potential PET-MAD, 6 runs (121 to 275 atoms): 718 to 1,363 s each on 16 vCPUs (AMD EPYC).", "r²SCAN relaxation in our DFT code, 2 runs (240 to 252 atoms): 269 to 478 s each on 60 vCPUs (AMD EPYC).", "r²SCAN single point in our DFT code (252 atoms): 826 s on 60 vCPUs (AMD EPYC).", "r²SCAN relaxation in our DFT code, 2 runs (121 to 180 atoms): 110 to 308 s each on 16 vCPUs (AMD EPYC).", "r²SCAN single point in our DFT code, 2 runs (121 to 180 atoms): 134 to 393 s each on 16 vCPUs (AMD EPYC).", "r²SCAN single point in our DFT code (240 atoms): 125 s on 60 vCPUs (AMD EPYC)."]}